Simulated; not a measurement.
{"formula": "Ta6S", "space_group": "C2/c", "property": "vacancy", "of": {"defect": "Ta vacancy", "site": ["Ta", "8f", 0.0631, 0.3369, 0.5943], "charge": 0}, "method": {"name": "r²SCAN supercell, relaxed in a fixed cell", "program": "dft", "known_error": "In 25 pure metals the vacancy's energy was 0.3 eV from the measured one on average and up to 1.1 eV off; no alloy or metallic compound was checked, and of magnetic compounds only two oxides, whose O vacancies were 0.3 and 0.9 eV too high."}, "notes": ["It is in a supercell of 84 atoms that repeats every 10.6 Å.", "In the compound the chemical potential of Ta is at most its element's, and wherever it is lower, the vacancy costs less by as much.", "An element's sites are numbered in the order in which the structure lists them.", "The values leave out spin–orbit coupling."], "structure": {"cell": {"a": 14.2, "b": 5.275, "c": 14.835, "beta": 118.08}, "sites": [["Ta", "8f", 0.0363, 0.1476, 0.1742], ["Ta", "8f", 0.0631, 0.3369, 0.5943], ["Ta", "8f", 0.106, 0.319, 0.8174], ["Ta", "8f", 0.1609, 0.1595, 0.0459], ["Ta", "8f", 0.2111, 0.1478, 0.3969], ["Ta", "8f", 0.2477, 0.4076, 0.2518], ["S", "8f", 0.1089, 0.4138, 0.4565]], "relaxed_in": "r²SCAN", "starting_structure": "a measured one from the Crystallography Open Database"}, "values": {"formation_energy_with_its_atom_put_in_its_element_eV": 2.97, "the_same_with_no_atom_moved_eV": 3.3, "element_as": "bcc Ta (space group Im-3m)", "change_of_net_moment_muB": 0.0}, "ground_state": {"method": "r²SCAN", "program": "dft", "energy_above_hull_meV_per_atom": 0, "magnetic_order": "none"}, "notes_on_the_results": {"notes": ["Of the sites that DFT relaxed, the cheapest is Ta2.", "Relaxing moves the nearest atoms: 2 S by 0.18 Å inwards on average; 3 Ta by 0.04 Å inwards on average.", "A learned potential (PET-OMat) gave DFT its first guesses, and found no other low minimum by pushing the atoms around this vacancy. Also relaxed: Ta5, 0.01 eV higher (its largest move is S's 0.17 Å); Ta4, 0.01 eV higher (its largest move is Ta's 0.21 Å); Ta3, 0.48 eV higher (its largest move is Ta's 0.30 Å); Ta6, 0.69 eV higher. Part of that comparison is only on the relaxation's coarser k-points. A further site was relaxed only with that potential, which puts Ta1 higher, though it can misrank them."]}, "run_times": {"this_property": ["The learned potential PET-OMat, relaxations of a supercell with a vacancy (83 atoms, 6 defect positions): 63 s on 16 vCPUs (AMD EPYC).", "r²SCAN relaxation in a fixed cell, 7 runs (12 k-points): from 72 s (84 atoms, 5 steps) to 2.7 min (83 atoms, 8 steps) on 16 vCPUs (AMD EPYC), summing to 14 min.", "r²SCAN single point, 21 runs: from 56 s (83 atoms, 12 k-points) to 6.3 min (83 atoms, 96 k-points) on 16 vCPUs (AMD EPYC), summing to 57 min.", "r²SCAN single point (28 atoms, 36 k-points): 25 s on 4 vCPUs (AMD EPYC).", "Together these used 19 vCPU-hours.", "Its runs, timed or not, include those on the perfect crystal, but not any shared ones behind its element's energy."]}}